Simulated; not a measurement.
{"formula": "La4In2C", "space_group": "I4_1/amd", "property": "electric field gradients and quadrupole couplings", "method": {"name": "r²SCAN", "program": "dft", "known_error": "In our tests on 74 crystals, 83 quadrupole couplings of various elements lay typically 10% from the measured ones, and within 25% four times in five, though small ones can be far off."}, "notes": ["The gradients are for atoms at rest. Vzz is the tensor's principal value of largest size. A coupling is the size of eQVzz/h, for the isotope's tabulated quadrupole moment Q (Stone, IAEA, INDC(NDS)-0833, 2021). A site's number counts its element's sites in the structure's order.", "Spin–orbit coupling is left out, which can move the gradients at and beside In. In our tests it moved some heavy elements' by next to nothing, and Bi's in Bi₂Se₃ by over half."], "caution": "Some of these results are doubtful; see the notes after them.", "structure": {"origin_choice": 2, "cell": {"a": 5.234, "c": 29.712}, "sites": [["La", "8e", 0, 0.25, 0.1245], ["La", "8e", 0, 0.25, 0.7907], ["In", "8e", 0, 0.25, 0.2907], ["C", "4a", 0, 0.75, 0.125]], "relaxed_in": "r²SCAN", "starting_structure": "a calculated one, made by putting other elements into a structure from the Materials Project or the Crystallography Open Database and relaxing it with the learned potential PET-OMat"}, "values": {"sites": {"La1": {"Vzz_1e21_V_per_m2": -34.8, "asymmetry": 0.14, "isotope": "139La", "quadrupole_coupling_size_MHz": 173, "highest_NQR_line_MHz": 37.1}, "La2": {"Vzz_1e21_V_per_m2": -12.1, "asymmetry": 0.83, "isotope": "139La", "quadrupole_coupling_size_MHz": 60.4, "highest_NQR_line_MHz": 12.0}, "In": {"Vzz_1e21_V_per_m2": -11.4, "asymmetry": 0.52, "Vzz_axis": "at right angles to c", "isotope": "115In", "quadrupole_coupling_size_MHz": 213, "highest_NQR_line_MHz": 34.7}, "C": {"Vzz_1e21_V_per_m2": -0.04}}}, "ground_state": {"method": "r²SCAN", "program": "dft", "energy_above_hull_meV_per_atom": 39, "magnetic_order": "none"}, "notes_on_the_results": {"notes": ["By Löwdin's projections, In's p orbital along the axis of Vzz holds 0.87 electrons, and the two across it 0.71 each on average. These counts move charge from anions to cations, so they compare only between sites with like neighbours, and to about 0.03 electron. In our tests an imbalance of under 0.2 electron followed the gradient poorly.", "At La1, La2 and C, a coarser mesh of k-points may change the gradient by up to a quarter, or by 0.04 × 10²¹ V/m² where it is small.", "At C the asymmetry comes out as 0.00. Only Vzz is given as a value, and it shows only that the gradient is near zero, since in a metal so small a one may be mostly the k-mesh's noise.", "Where the asymmetry is near 1, Vzz's sign and axis say little."]}, "run_times": {"this_property": ["r²SCAN single point with electric field gradients (14 atoms, 576 k-points): 15 s on 16 vCPUs (AMD EPYC).", "r²SCAN single point with electric field gradients (14 atoms, 256 k-points): 37 s on 4 vCPUs (AMD EPYC).", "r²SCAN single point (14 atoms, 256 k-points): 56 s on 4 vCPUs (AMD EPYC).", "Together these used 10 vCPU-minutes."]}}